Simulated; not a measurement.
{"material": "amorphous La₀.₈Si₀.₂O₀.₉₇N₀.₄₂ on Si", "family": "amorphous insulators on silicon, germanium and other cubic channels", "design": {"channel": "Si", "host": "La", "guest": "Si", "share": 0.2, "nitrogen": 0.3}, "what": "one periodic stack of amorphous La₀.₈Si₀.₂O₀.₉₇N₀.₄₂ and Si(001), with two interfaces", "formula": "La37N23O55Si97", "method": "A stack is periodic, with two abrupt interfaces on Si(001), and has no native oxide, interlayer, hydrogen or fixed charge. The insulator has just enough extra anions to take the electrons of the faces' cut bonds. The insulator was melted and quenched between the faces by the learned potential PET-MAD, with every mass set to 25 u, under restraints that keep the channel whole, its back bonds free of anions, the anions apart and the film unpolarised. Then r²SCAN relaxed it for up to about eight steps at one k-point, with the channel's inner planes held, and lined up the two sides by the potentials at their atoms. The insulator's edges are medians over 6 cells of the glass alone, which PET-MAD quenched and r²SCAN relaxed. They are from PBE0 with 1/ε∞ of exact exchange, in one snapshot of PET-MAD's zero-point and 300 K vibrations. The channel's edges are HSE06's at r²SCAN's lattice, with the valence edge raised as spin–orbit coupling raises r²SCAN's. The code is our DFT code, but for the channel's lattice and spin–orbit shift and the glass's ε∞, which are VASP's.", "check_against_measurements": {"summary": "This method failed its check, against internal photoemission from one group on 12 channels and photoemission from seven groups on silicon. Between channels, a change in the insulator's conduction edge over the channel's valence edge was 0.68 eV off (root mean square), where 0.5 was allowed and predicting no change gives 0.70. A change of insulator was 0.69 eV off for electrons, against 0.64, and 0.87 for holes, against 0.92. Without silica, both were about twice as far off as predicting no change. Against internal photoemission, the conduction edges of insulators other than silica lay 0.5 eV too low on silicon, on average, and 0.5 eV too high on germanium. Barriers for holes were 0.7 eV too high on average, and Al₂O₃'s and HfO₂'s on silicon 0.9 to 2.3 eV too high. Nine of the alloy channels weren't compared, SiGe among them. The channel's gap, which the barrier for electrons subtracts, is unchecked, as are the density, the permittivity and the bonds.", "properties": {}}, "caveats": ["The potential feels no long-range field, and it sets where the ions near the interface end up, and so the interface's dipole. Melting eight pairs again in r²SCAN moved their mean barriers by up to 0.7 eV, and the standard errors leave that out.", "A stack has a gap if r²SCAN gives it over 0.3 eV at its one k-point. The others are averaged in, and the mean is unsound if they are the majority.", "By our own rule, a cell is partly crystallised if its cations' strongest Bragg peak is over half a perfect crystal's. Glassy ones have 0.15 to 0.4 of it, and some lie between.", "The hybrid's gaps of these glasses can miss those of real films by about 2 eV either way. Silica's is 9.9 eV against a measured 8.9 (Afanas'ev and Stesmans, 2000)."], "against_photoemission": "This very pair wasn't compared. In the check's AlLaO₃ on Si, the insulator's conduction edge over the channel's valence edge is within 0.1 eV of one group's measured value, and the barrier for holes is 0.36 eV above what follows from that group's gap of the insulator. In the check's LaLuO₃ on Si, the insulator's conduction edge over the channel's valence edge is 0.12 eV below one group's measured value, and the barrier for holes is 0.21 eV above what follows from that group's gap of the insulator. In the check's LaScO₃ on Si, the insulator's conduction edge over the channel's valence edge is 0.18 eV below one group's measured value, and the barrier for holes is within 0.1 eV of what follows from that group's gap of the insulator. Nitrogen moves the valence edge, and this design may miss by another amount.", "this_stack": {"electron_barrier_ev": 0.947, "hole_barrier_ev": 1.66, "r2scan_gap_at_one_k_point_ev": 0.918}, "mean_of_all_stacks": {"electron_barrier_ev": null, "hole_barrier_ev": null, "percent_with_a_gap": 30.0}, "partly_crystallised": false, "strongest_bragg_peak_of_the_cations": 0.258, "mean_atom_of_the_channel_faces": {"bonds_to_insulator_anions": 2.0, "bonds_to_insulator_cations": 0.0, "bonds_along_the_face": 0.0, "share_with_under_four_bonds": 0.0}, "largest_force_left_ev_angstrom": 0.241, "quench_ps": 14.1, "structure_from_learned_potential": {"lattice_angstrom": [[10.88, 0.0, 0.0], [0.0, 10.88, 0.0], [0.0, 0.0, 32.706]], "sites_fractional": [["Si", 0.0278, 0.0332, 0.4171], ["Si", 0.2262, 0.2318, 0.4138], ["Si", 0.9903, 0.4653, 0.4256], ["Si", 0.2727, 0.7652, 0.4161], ["Si", 0.4646, 0.9675, 0.4291], ["Si", 0.766, 0.2789, 0.4157], ["Si", 0.5305, 0.5201, 0.4183], ["Si", 0.7355, 0.7304, 0.4113], ["Si", 0.1205, 0.3741, 0.3743], ["Si", 0.3783, 0.1179, 0.379], ["Si", 0.1307, 0.881, 0.3758], ["Si", 0.3781, 0.6205, 0.3759], ["Si", 0.6265, 0.3789, 0.3735], ["Si", 0.8745, 0.1288, 0.3757], ["Si", 0.6186, 0.8816, 0.3775], ["Si", 0.8905, 0.6191, 0.3788], ["Si", 0.9976, 0.2504, 0.3323], ["Si", 0.254, 0.0026, 0.3334], ["Si", 0.0042, 0.7515, 0.335], ["Si", 0.2494, 0.5001, 0.3337], ["Si", 0.4993, 0.2468, 0.3348], ["Si", 0.748, 0.0011, 0.3344], ["Si", 0.5006, 0.751, 0.334], ["Si", 0.7566, 0.504, 0.3336], ["Si", 0.125, 0.125, 0.2911], ["Si", 0.375, 0.375, 0.2911], ["Si", 0.125, 0.625, 0.2911], ["Si", 0.375, 0.875, 0.2911], ["Si", 0.625, 0.125, 0.2911], ["Si", 0.875, 0.375, 0.2911], ["Si", 0.625, 0.625, 0.2911], ["Si", 0.875, 0.875, 0.2911], ["Si", 0.0, 0.0, 0.2495], ["Si", 0.25, 0.25, 0.2495], ["Si", 0.0, 0.5, 0.2495], ["Si", 0.25, 0.75, 0.2495], ["Si", 0.5, 0.0, 0.2495], ["Si", 0.75, 0.25, 0.2495], ["Si", 0.5, 0.5, 0.2495], ["Si", 0.75, 0.75, 0.2495], ["Si", 0.125, 0.375, 0.2079], ["Si", 0.375, 0.125, 0.2079], ["Si", 0.125, 0.875, 0.2079], ["Si", 0.375, 0.625, 0.2079], ["Si", 0.625, 0.375, 0.2079], ["Si", 0.875, 0.125, 0.2079], ["Si", 0.625, 0.875, 0.2079], ["Si", 0.875, 0.625, 0.2079], ["Si", 0.0, 0.25, 0.1663], ["Si", 0.25, 0.0, 0.1663], ["Si", 0.0, 0.75, 0.1663], ["Si", 0.25, 0.5, 0.1663], ["Si", 0.5, 0.25, 0.1663], ["Si", 0.75, 0.0, 0.1663], ["Si", 0.5, 0.75, 0.1663], ["Si", 0.75, 0.5, 0.1663], ["Si", 0.125, 0.125, 0.1247], ["Si", 0.375, 0.375, 0.1247], ["Si", 0.125, 0.625, 0.1247], ["Si", 0.375, 0.875, 0.1247], ["Si", 0.625, 0.125, 0.1247], ["Si", 0.875, 0.375, 0.1247], ["Si", 0.625, 0.625, 0.1247], ["Si", 0.875, 0.875, 0.1247], ["Si", 0.0037, 0.9973, 0.0828], ["Si", 0.2513, 0.2481, 0.0836], ["Si", 0.0011, 0.499, 0.0817], ["Si", 0.2512, 0.7494, 0.0824], ["Si", 0.5019, 0.996, 0.0813], ["Si", 0.7538, 0.2461, 0.0833], ["Si", 0.5021, 0.4959, 0.0842], ["Si", 0.7501, 0.7491, 0.0818], ["Si", 0.1313, 0.3735, 0.0406], ["Si", 0.3715, 0.1209, 0.0413], ["Si", 0.1317, 0.8765, 0.0397], ["Si", 0.3789, 0.6214, 0.0431], ["Si", 0.6237, 0.3655, 0.0431], ["Si", 0.8767, 0.1205, 0.0412], ["Si", 0.6241, 0.8683, 0.038], ["Si", 0.8752, 0.6235, 0.0392], ["Si", 0.0253, 0.224, 0.0015], ["Si", 0.2371, 0.019, 0.9949], ["Si", 0.9822, 0.7793, 0.9992], ["Si", 0.2827, 0.4795, 0.0001], ["Si", 0.4802, 0.2601, 0.0008], ["Si", 0.7758, 0.9738, 0.9988], ["Si", 0.5201, 0.7102, 0.9975], ["Si", 0.719, 0.5105, 0.0017], ["O", 0.9248, 0.5909, 0.769], ["N", 0.8805, 0.8777, 0.9793], ["N", 0.0202, 0.2415, 0.7924], ["O", 0.0526, 0.4733, 0.4717], ["Si", 0.1756, 0.2768, 0.8021], ["O", 0.0842, 0.7217, 0.7101], ["La", 0.8763, 0.9287, 0.5667], ["La", 0.1107, 0.8514, 0.4928], ["O", 0.4147, 0.0188, 0.7407], ["O", 0.4337, 0.8047, 0.7893], ["O", 0.6668, 0.8078, 0.9006], ["O", 0.6963, 0.2249, 0.4558], ["O", 0.9761, 0.337, 0.5646], ["O", 0.6721, 0.5059, 0.6994], ["La", 0.9653, 0.5507, 0.5475], ["O", 0.1415, 0.9408, 0.8687], ["La", 0.307, 0.0117, 0.8135], ["La", 0.2827, 0.8149, 0.7309], ["N", 0.7109, 0.5934, 0.5188], ["O", 0.7782, 0.4343, 0.9626], ["O", 0.96, 0.9676, 0.4564], ["O", 0.2063, 0.5582, 0.5599], ["O", 0.6289, 0.3377, 0.8905], ["La", 0.1073, 0.1473, 0.9008], ["La", 0.9431, 0.8109, 0.7665], ["O", 0.361, 0.6677, 0.615], ["O", 0.7531, 0.9065, 0.7948], ["La", 0.6453, 0.553, 0.9033], ["La", 0.7576, 0.274, 0.57], ["Si", 0.2408, 0.4409, 0.9127], ["O", 0.284, 0.3175, 0.4512], ["N", 0.9261, 0.7515, 0.5224], ["O", 0.7843, 0.1018, 0.5358], ["La", 0.4777, 0.2456, 0.4803], ["O", 0.2473, 0.1953, 0.6269], ["O", 0.1537, 0.4888, 0.6622], ["La", 0.7478, 0.0177, 0.4697], ["N", 0.2553, 0.2086, 0.8415], ["O", 0.6992, 0.8513, 0.5242], ["La", 0.7638, 0.2332, 0.9324], ["La", 0.6189, 0.9374, 0.7355], ["O", 0.9782, 0.2773, 0.957], ["N", 0.6168, 0.0433, 0.6715], ["N", 0.6204, 0.6074, 0.9788], ["N", 0.477, 0.9187, 0.6048], ["O", 0.2516, 0.2952, 0.9251], ["N", 0.2706, 0.8035, 0.5498], ["O", 0.8077, 0.8298, 0.7089], ["La", 0.4335, 0.253, 0.889], ["N", 0.5405, 0.7827, 0.6685], ["O", 0.1584, 0.8571, 0.7933], ["O", 0.3915, 0.378, 0.9908], ["N", 0.3656, 0.8557, 0.4456], ["La", 0.4578, 0.5117, 0.7005], ["N", 0.2293, 0.5344, 0.9549], ["La", 0.1195, 0.2247, 0.5091], ["O", 0.9306, 0.6138, 0.615], ["La", 0.1014, 0.5035, 0.7313], ["La", 0.9771, 0.5217, 0.837], ["N", 0.2916, 0.9757, 0.9492], ["O", 0.6294, 0.631, 0.4215], ["Si", 0.1259, 0.8126, 0.8412], ["La", 0.5938, 0.8399, 0.8355], ["O", 0.1903, 0.6887, 0.4508], ["O", 0.7134, 0.0381, 0.9583], ["O", 0.1849, 0.4312, 0.8006], ["La", 0.2779, 0.5177, 0.481], ["O", 0.6659, 0.1765, 0.7552], ["Si", 0.7762, 0.7298, 0.5061], ["O", 0.8739, 0.3712, 0.4328], ["O", 0.4643, 0.2912, 0.698], ["N", 0.2824, 0.865, 0.6586], ["N", 0.5258, 0.0228, 0.4736], ["O", 0.587, 0.2928, 0.6169], ["N", 0.2271, 0.2002, 0.7571], ["O", 0.011, 0.0483, 0.7332], ["O", 0.576, 0.3839, 0.5364], ["N", 0.4417, 0.6025, 0.5369], ["O", 0.775, 0.7771, 0.4571], ["La", 0.0633, 0.3121, 0.6348], ["O", 0.4464, 0.765, 0.9574], ["La", 0.8921, 0.0021, 0.6694], ["Si", 0.0705, 0.1837, 0.7442], ["O", 0.0402, 0.7232, 0.9553], ["La", 0.7006, 0.5238, 0.7764], ["La", 0.4614, 0.246, 0.7666], ["O", 0.8012, 0.3994, 0.8202], ["La", 0.8228, 0.1913, 0.8125], ["N", 0.987, 0.7486, 0.8422], ["La", 0.4025, 0.3607, 0.5847], ["La", 0.8759, 0.8116, 0.9045], ["La", 0.2458, 0.7653, 0.9307], ["La", 0.9871, 0.5061, 0.9529], ["O", 0.3009, 0.6045, 0.7395], ["N", 0.5009, 0.4803, 0.4675], ["N", 0.7508, 0.8771, 0.6233], ["La", 0.3892, 0.0989, 0.6731], ["O", 0.8601, 0.5924, 0.9006], ["O", 0.8941, 0.1554, 0.8809], ["Si", 0.4122, 0.8053, 0.6369], ["N", 0.1286, 0.134, 0.4389], ["O", 0.5204, 0.1975, 0.9571], ["Si", 0.607, 0.9189, 0.6378], ["Si", 0.3197, 0.6611, 0.5642], ["La", 0.2213, 0.991, 0.5922], ["La", 0.5158, 0.9636, 0.9377], ["O", 0.5937, 0.6212, 0.8348], ["O", 0.4749, 0.0229, 0.866], ["La", 0.7578, 0.6835, 0.6579], ["O", 0.1029, 0.4545, 0.8921], ["N", 0.3186, 0.2589, 0.5336], ["La", 0.1196, 0.6997, 0.6405], ["N", 0.4963, 0.4539, 0.7686], ["O", 0.3604, 0.4702, 0.8837], ["O", 0.0298, 0.9227, 0.6226], ["O", 0.0892, 0.0278, 0.5382], ["O", 0.8562, 0.2045, 0.6364], ["La", 0.4795, 0.8551, 0.5219], ["Si", 0.5685, 0.5249, 0.5146], ["La", 0.6826, 0.2616, 0.6795], ["O", 0.1223, 0.1182, 0.9848], ["O", 0.2405, 0.7262, 0.8581], ["O", 0.0338, 0.2811, 0.707], ["La", 0.3731, 0.5808, 0.8117]]}, "structure_after_r2scan": {"lattice_angstrom": [[10.88, 0.0, 0.0], [0.0, 10.88, 0.0], [0.0, 0.0, 32.706]], "sites_fractional": [["Si", 0.0227, 0.0373, 0.4149], ["Si", 0.222, 0.2348, 0.4129], ["Si", 0.9856, 0.4692, 0.4236], ["Si", 0.2686, 0.7699, 0.4143], ["Si", 0.4627, 0.9723, 0.4265], ["Si", 0.7627, 0.2814, 0.414], ["Si", 0.5244, 0.5242, 0.4157], ["Si", 0.7304, 0.7333, 0.4091], ["Si", 0.1184, 0.3772, 0.3735], ["Si", 0.3755, 0.1214, 0.3785], ["Si", 0.1271, 0.8845, 0.3749], ["Si", 0.3728, 0.6241, 0.3744], ["Si", 0.6229, 0.3813, 0.3724], ["Si", 0.8714, 0.1319, 0.3742], ["Si", 0.6156, 0.8854, 0.3763], ["Si", 0.8879, 0.6227, 0.3783], ["Si", 0.9976, 0.2516, 0.3316], ["Si", 0.2532, 0.0035, 0.3328], ["Si", 0.0037, 0.7521, 0.3342], ["Si", 0.2483, 0.5, 0.3328], ["Si", 0.4986, 0.2469, 0.334], ["Si", 0.7478, 0.0012, 0.3335], ["Si", 0.4998, 0.7514, 0.3331], ["Si", 0.7563, 0.5047, 0.3331], ["Si", 0.125, 0.125, 0.2911], ["Si", 0.375, 0.375, 0.2911], ["Si", 0.125, 0.625, 0.2911], ["Si", 0.375, 0.875, 0.2911], ["Si", 0.625, 0.125, 0.2911], ["Si", 0.875, 0.375, 0.2911], ["Si", 0.625, 0.625, 0.2911], ["Si", 0.875, 0.875, 0.2911], ["Si", 0.0, 0.0, 0.2495], ["Si", 0.25, 0.25, 0.2495], ["Si", 0.0, 0.5, 0.2495], ["Si", 0.25, 0.75, 0.2495], ["Si", 0.5, 0.0, 0.2495], ["Si", 0.75, 0.25, 0.2495], ["Si", 0.5, 0.5, 0.2495], ["Si", 0.75, 0.75, 0.2495], ["Si", 0.125, 0.375, 0.2079], ["Si", 0.375, 0.125, 0.2079], ["Si", 0.125, 0.875, 0.2079], ["Si", 0.375, 0.625, 0.2079], ["Si", 0.625, 0.375, 0.2079], ["Si", 0.875, 0.125, 0.2079], ["Si", 0.625, 0.875, 0.2079], ["Si", 0.875, 0.625, 0.2079], ["Si", 0.0, 0.25, 0.1663], ["Si", 0.25, 0.0, 0.1663], ["Si", 0.0, 0.75, 0.1663], ["Si", 0.25, 0.5, 0.1663], ["Si", 0.5, 0.25, 0.1663], ["Si", 0.75, 0.0, 0.1663], ["Si", 0.5, 0.75, 0.1663], ["Si", 0.75, 0.5, 0.1663], ["Si", 0.125, 0.125, 0.1247], ["Si", 0.375, 0.375, 0.1247], ["Si", 0.125, 0.625, 0.1247], ["Si", 0.375, 0.875, 0.1247], ["Si", 0.625, 0.125, 0.1247], ["Si", 0.875, 0.375, 0.1247], ["Si", 0.625, 0.625, 0.1247], ["Si", 0.875, 0.875, 0.1247], ["Si", 0.0028, 0.9984, 0.0831], ["Si", 0.2513, 0.2484, 0.0834], ["Si", 0.0013, 0.4982, 0.082], ["Si", 0.2518, 0.7491, 0.0826], ["Si", 0.5001, 0.9977, 0.0814], ["Si", 0.752, 0.2483, 0.0834], ["Si", 0.5002, 0.497, 0.0838], ["Si", 0.7484, 0.7501, 0.0818], ["Si", 0.1299, 0.3726, 0.04], ["Si", 0.3708, 0.1222, 0.0405], ["Si", 0.1321, 0.8775, 0.0408], ["Si", 0.3762, 0.6211, 0.0417], ["Si", 0.6217, 0.3667, 0.0428], ["Si", 0.875, 0.1228, 0.0417], ["Si", 0.6202, 0.8703, 0.0377], ["Si", 0.8746, 0.6223, 0.0403], ["Si", 0.0237, 0.222, 0.0008], ["Si", 0.235, 0.018, 0.9951], ["Si", 0.9818, 0.7783, 0.0022], ["Si", 0.2801, 0.4766, 0.9987], ["Si", 0.4795, 0.2622, 0.9996], ["Si", 0.7742, 0.9773, 0.0001], ["Si", 0.5187, 0.7108, 0.9967], ["Si", 0.7195, 0.5116, 0.0024], ["O", 0.9175, 0.6161, 0.7693], ["N", 0.8805, 0.8786, 0.9834], ["N", 0.0407, 0.2071, 0.7912], ["O", 0.0467, 0.4796, 0.4698], ["Si", 0.1802, 0.2891, 0.7941], ["O", 0.0709, 0.742, 0.7083], ["La", 0.865, 0.9313, 0.5669], ["La", 0.1024, 0.8587, 0.4911], ["O", 0.3948, 0.0382, 0.7462], ["O", 0.4324, 0.8279, 0.7991], ["O", 0.6625, 0.8157, 0.9017], ["O", 0.6927, 0.2289, 0.4543], ["O", 0.9669, 0.3507, 0.563], ["O", 0.667, 0.5365, 0.6996], ["La", 0.9602, 0.5634, 0.5463], ["O", 0.1363, 0.9534, 0.871], ["La", 0.3162, 0.0059, 0.8201], ["La", 0.2567, 0.8455, 0.7288], ["N", 0.7019, 0.5983, 0.5148], ["O", 0.7778, 0.436, 0.9627], ["O", 0.9526, 0.9707, 0.4534], ["O", 0.1983, 0.5657, 0.5605], ["O", 0.6275, 0.3527, 0.8894], ["La", 0.0909, 0.1564, 0.9005], ["La", 0.9343, 0.8339, 0.7665], ["O", 0.3551, 0.6807, 0.6135], ["O", 0.7554, 0.959, 0.793], ["La", 0.6432, 0.5682, 0.9044], ["La", 0.7518, 0.282, 0.5656], ["Si", 0.2347, 0.4451, 0.9097], ["O", 0.2788, 0.3183, 0.451], ["N", 0.9168, 0.7585, 0.5196], ["O", 0.7835, 0.1044, 0.5336], ["La", 0.4723, 0.2496, 0.4795], ["O", 0.2116, 0.1991, 0.6296], ["O", 0.125, 0.5041, 0.6632], ["La", 0.7425, 0.0209, 0.4688], ["N", 0.2957, 0.2294, 0.8252], ["O", 0.6894, 0.8551, 0.5227], ["La", 0.7552, 0.2384, 0.9326], ["La", 0.6078, 0.9739, 0.7345], ["O", 0.9737, 0.2744, 0.9562], ["N", 0.5818, 0.0702, 0.6708], ["N", 0.6243, 0.6114, 0.9796], ["N", 0.4666, 0.9283, 0.6016], ["O", 0.2495, 0.2959, 0.918], ["N", 0.2614, 0.8088, 0.5469], ["O", 0.7987, 0.8638, 0.71], ["La", 0.4376, 0.2642, 0.8857], ["N", 0.5306, 0.8037, 0.6678], ["O", 0.149, 0.866, 0.7957], ["O", 0.3886, 0.3767, 0.9871], ["N", 0.3649, 0.8592, 0.4423], ["La", 0.4532, 0.5419, 0.7009], ["N", 0.2236, 0.5305, 0.9536], ["La", 0.1149, 0.2313, 0.5082], ["O", 0.9159, 0.6431, 0.6128], ["La", 0.0977, 0.528, 0.7322], ["La", 0.9739, 0.5477, 0.8384], ["N", 0.2934, 0.968, 0.9508], ["O", 0.6277, 0.6307, 0.4188], ["Si", 0.1077, 0.8282, 0.8433], ["La", 0.6142, 0.8564, 0.8355], ["O", 0.1858, 0.6955, 0.4492], ["O", 0.7197, 0.0368, 0.9571], ["O", 0.1567, 0.4412, 0.7997], ["La", 0.2718, 0.5252, 0.4791], ["O", 0.6565, 0.1963, 0.7534], ["Si", 0.7669, 0.7353, 0.5037], ["O", 0.8705, 0.3737, 0.4309], ["O", 0.4546, 0.3227, 0.6938], ["N", 0.271, 0.8757, 0.6566], ["N", 0.5199, 0.0301, 0.4715], ["O", 0.5895, 0.3217, 0.6129], ["N", 0.2172, 0.2606, 0.7412], ["O", 0.0626, 0.0402, 0.7241], ["O", 0.5682, 0.3893, 0.5324], ["N", 0.4324, 0.6034, 0.5357], ["O", 0.7649, 0.7835, 0.4549], ["La", 0.0413, 0.3271, 0.6345], ["O", 0.4497, 0.7579, 0.9544], ["La", 0.8977, 0.0269, 0.6684], ["Si", 0.0732, 0.1867, 0.7387], ["O", 0.0385, 0.7243, 0.9577], ["La", 0.7028, 0.528, 0.7757], ["La", 0.4531, 0.2731, 0.7668], ["O", 0.819, 0.4035, 0.8158], ["La", 0.8291, 0.1921, 0.8094], ["N", 0.9621, 0.7786, 0.8431], ["La", 0.4015, 0.378, 0.5823], ["La", 0.8703, 0.8244, 0.9101], ["La", 0.2427, 0.7627, 0.9327], ["La", 0.9852, 0.5079, 0.9532], ["O", 0.291, 0.6359, 0.7412], ["N", 0.4912, 0.488, 0.465], ["N", 0.7372, 0.9097, 0.6245], ["La", 0.3447, 0.1403, 0.682], ["O", 0.8577, 0.6024, 0.9019], ["O", 0.8871, 0.1597, 0.8801], ["Si", 0.4035, 0.82, 0.6355], ["N", 0.122, 0.1383, 0.437], ["O", 0.5249, 0.2011, 0.9559], ["Si", 0.5885, 0.9443, 0.6375], ["Si", 0.3126, 0.6683, 0.5629], ["La", 0.2193, 0.0045, 0.5907], ["La", 0.5142, 0.9659, 0.9396], ["O", 0.6038, 0.6388, 0.8334], ["O", 0.4838, 0.0312, 0.8685], ["La", 0.7496, 0.714, 0.6594], ["O", 0.094, 0.4534, 0.8909], ["N", 0.3143, 0.2597, 0.5351], ["La", 0.1086, 0.7147, 0.6384], ["N", 0.49, 0.4804, 0.7682], ["O", 0.3522, 0.4842, 0.881], ["O", 0.0203, 0.9354, 0.6211], ["O", 0.0878, 0.0357, 0.536], ["O", 0.8424, 0.2162, 0.6316], ["La", 0.4702, 0.8645, 0.5199], ["Si", 0.5601, 0.5311, 0.5115], ["La", 0.6666, 0.2783, 0.6756], ["O", 0.1207, 0.1171, 0.9827], ["O", 0.2095, 0.7261, 0.8596], ["O", 0.9835, 0.2625, 0.7061], ["La", 0.3733, 0.6084, 0.8123]]}, "definitions": "The barrier for holes is the channel's valence edge less the insulator's, and that for electrons is the insulator's conduction edge less the channel's. By our own rule, the glass's valence edge passes over one filled level for every 20 anions, which in oxides usually puts it 0.2 to 0.7 eV under the highest, and with nitrogen can put it further. Its conduction edge passes over up to as many empty levels that are spread over fewer than ten atoms.", "notes_on_the_results": {"why_null": "Most of this design's stacks have no gap, so charge can cross their interfaces and pin the line-up. The mean barriers are left null, as are those of each stack with no gap."}, "run_times": ["r²SCAN and HSE06 on the channel's crystal in our DFT code (8 atoms): 26 s on 16 vCPUs (Intel Xeon).", "melt, quench and vibrations of the glass with PET-MAD, 6 runs (98 atoms): 1,778 to 2,466 s each on 4 vCPUs (AMD EPYC).", "r²SCAN relaxation of the glass in our DFT code, 6 runs (98 atoms): 191 to 949 s each on 16 vCPUs (AMD EPYC, Intel Xeon).", "levels of the glass in our DFT code, once with HSE06 and twice with dielectric-dependent PBE0, 6 runs (98 atoms): 305 to 619 s each on 16 vCPUs (AMD EPYC, Intel Xeon).", "melt and quench of the insulator on the channel with PET-MAD, 10 runs (212 atoms): 501 to 1,401 s each on 16 vCPUs (AMD EPYC, Intel Xeon).", "r²SCAN relaxation of the stack in our DFT code, 10 runs (212 atoms): 204 to 372 s each on 16 vCPUs (AMD EPYC, Intel Xeon)."]}